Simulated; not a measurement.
{"formula": "Rb3SnF7", "space_group": "Cm", "property": "relaxed structure and formation energy", "method": {"name": "r²SCAN", "program": "dft", "known_error": "On oxides and halides in our tests, it missed measured formation enthalpies by 0.07 eV per atom and volumes by 1% on average. Its competing phases and elements may have used any of our builds. Put on one zero, their energies agreed within 0.13 meV per atom in nine of ten, but about one magnetic run in fifty ended in another state."}, "notes": ["A learned potential took the relaxation's first steps, and DFT finished it. No distortion of lower symmetry was looked for, except any that an order of spins or orbitals brings, so the crystal may be unstable against one.", "The values with spin–orbit coupling rest on a further run, with no atom moved. All the others leave it out.", "The hull is built from a list of measured and predicted phases of these elements, in the same method. Most of those were relaxed by a learned potential and then loosely by DFT, which in a few left the potential's cell as it was.", "A label such as Rb1 counts that element's sites, in the structure's order.", "The formation energy is relative to bcc Rb, grey Sn and F₂ molecules.", "The gap of a halide in r²SCAN is typically 25 to 35% too narrow, by our tests."], "values": {"formation_energy_eV_per_atom": -2.928, "energy_above_hull_meV_per_atom": 48, "cohesive_energy_eV_per_atom": 3.99, "band_gap_eV": 5.12, "gap_is_direct": false, "least_direct_gap_eV": 5.22, "density_g_per_cm3": 4.03, "volume_Å3_per_atom": 19.05, "magnetic_order": "none", "formation_energy_with_spin_orbit_eV_per_atom": -2.926, "band_gap_with_spin_orbit_eV": 5.12, "least_direct_gap_with_spin_orbit_eV": 5.22, "dimensions_of_bonding": 3, "is_polar": true, "nearest_neighbours_Å": {"Sn–F": 1.99, "Rb–F": 2.68}, "neighbours": {"Rb1": "7 F (5 at 2.68 to 2.79 and 2 at 3.24 Å)", "Rb2": "7 F at 2.76 to 3.16 Å [1 more F at 3.61 Å]", "Sn": "7 F at 1.99 to 2.12 Å [SnF₇ pentagonal bipyramid]", "F1, F3 and F4": "1 Sn at 2.00 to 2.12 Å and 3 Rb at 2.71 to 2.86 Å", "F2": "1 Sn at 1.99 Å and 3 Rb (1 at 2.68 and 2 at 3.16 Å)", "F5": "1 Sn at 2.05 Å and 3 Rb (1 at 2.76, 1 at 2.84 and 1 at 3.24 Å)"}, "shortest_distances_of_other_pairs_Å": {"Rb–Rb": 3.79, "Rb–Sn": 3.89}, "lowest_mixture_of_other_formulas": [{"formula": "Rb2SnF6", "space_group": "P-3m1", "share_of_atoms": 0.818, "formation_energy_eV_per_atom": -3.0, "structure_is_from": "the Materials Project"}, {"formula": "RbF", "space_group": "Fm-3m", "share_of_atoms": 0.182, "formation_energy_eV_per_atom": -2.87, "structure_is_from": "the Materials Project"}], "energy_above_that_mixture_meV_per_atom": 48}, "structure": {"cell": {"a": 9.054, "b": 8.607, "c": 6.851, "beta": 128.29}, "sites": [["Rb", "2a", 0, 0, 0], ["Rb", "4b", 0.0081, 0.2621, 0.563], ["Sn", "2a", 0.5461, 0, 0.1133], ["F", "2a", 0.3787, 0, 0.2102], ["F", "2a", 0.7087, 0, 1.0104], ["F", "2a", 0.7967, 0, 0.4855], ["F", "4b", 0.1121, 0.2752, 0.2459], ["F", "4b", 0.3673, 0.1443, 0.8173]], "relaxed_in": "r²SCAN", "before_relaxation": {"source": "a calculated one from the Alexandria database", "space_group": "Cm", "cell": {"a": 9.173, "b": 8.835, "c": 6.931, "beta": 128.23}, "sites": [["Rb", "2a", 0, 0, 0], ["Rb", "4b", 0.0035, 0.2615, 0.5542], ["Sn", "2a", 0.5424, 0, 0.1038], ["F", "2a", 0.3788, 0, 0.2089], ["F", "2a", 0.7014, 0, 0.9932], ["F", "2a", 0.7987, 0, 0.4748], ["F", "4b", 0.1087, 0.277, 0.2372], ["F", "4b", 0.3608, 0.1429, 0.8077]]}}, "notes_on_the_results": {"notes": ["Another structure of this formula, one built by analogy in space group P4/mbm, lies 32 meV per atom below the crystal. That structure has a formation energy of −2.960 eV per atom and 18.5 Å³ per atom, and is listed with 22 atoms in its primitive cell. On its own mesh of k-points, that structure's gap is 4.5 eV in r²SCAN.", "No moments survive from a start with parallel spins.", "The band gap is indirect, from the zone-boundary point k = (0, 1, 0) to Γ. The least direct gap lies at Γ. Here k is in the reciprocal axes of the conventional cell."]}, "run_times": {"relaxation_and_ground_state": ["The learned potential PET-MAD, first guess at the structure, which DFT may not use (11 atoms): 17 s on 4 vCPUs (AMD EPYC).", "r²SCAN single point, 3 runs (11 atoms): from 11 s (32 k-points) to 36 s (180 k-points) on 4 vCPUs (Intel Xeon), summing to 67 s.", "r²SCAN relaxation (11 atoms, 48 k-points, 5 steps): 21 s on 4 vCPUs (Intel Xeon).", "r²SCAN single point with band energies (11 atoms, 48 k-points, bands at 106 k-points): 10 s on 16 vCPUs (Intel Xeon).", "r²SCAN single point with band energies (11 atoms, 48 k-points, bands at 19 k-points): 13 s on 4 vCPUs (Intel Xeon).", "r²SCAN+SOC single point with band energies (11 atoms, 32 k-points, bands at 12 k-points): 9 s on 16 vCPUs (Intel Xeon).", "Together these used 13 vCPU-minutes."]}}